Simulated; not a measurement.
{"formula": "FrNaCdSe2", "space_group": "I-4m2", "property": "refractive index and optical absorption", "method": {"name": "r²SCAN+rVV10 by independent particles, moved to HSE06's gap, without excitons, local fields, phonons or spin–orbit coupling", "program": "dft", "known_error": "In our tests on 54 crystals with direct gaps over 1.2 eV, it missed the refractive index measured below the gap by 3% on average, while Abbe numbers were about a quarter too high, and absorption near the edge was often only half the measured."}, "notes": ["The onsets share the error of HSE06's gap. In our tests on 150 semiconductors to which it gave 1 to 4 eV, HSE06 missed the measured gap by 0.3 eV on average, and was up to about 1 eV too narrow in ionic ones.", "The remaining notes are on the crystal's structure and ground state.", "Nearly all the compounds of Fr from which the hull is built are copies of like elements' compounds, so a missing competing phase is likelier than usual.", "The gap in r²SCAN+rVV10 is typically 20 to 30% too narrow, by our tests.", "With spin–orbit coupling a gap in r²SCAN+rVV10 is usually too narrow, so it needn't be nearer the real one than the gap without."], "caution": "Some of these results are doubtful; see the notes after them.", "values": {"refractive_index_at_long_wavelengths": 2.24, "electronic_permittivity": 5.01, "refractive_index_at_589_nm": 2.48, "refractive_index_at_589_nm_by_polarisation": {"across c": 2.46, "along c": 2.52}, "birefringence_at_long_wavelengths": 0.029, "birefringence_at_589_nm": 0.06, "abbe_number": null, "onset_of_direct_absorption_at_1_per_μm_eV": 2.2, "onset_above_band_gap_eV": 0.11, "onset_of_direct_absorption_at_10_per_μm_eV": 3.34, "direct_absorption_at_589_nm_per_μm": 0.33, "efficiency_of_an_ideal_solar_cell_0.5_μm_thick_by_direct_absorption_percent": 18.2}, "structure": {"cell": {"a": 4.554, "c": 14.812}, "sites": [["Fr", "2a", 0, 0, 0], ["Na", "2c", 0, 0.5, 0.25], ["Cd", "2d", 0, 0.5, 0.75], ["Se", "4e", 0, 0, 0.3545]], "relaxed_in": "r²SCAN+rVV10", "starting_structure": "a guess, made by putting other elements into another crystal's structure, with its cell estimated from like compounds, by learned potentials and a fit to DFT's volumes"}, "ground_state": {"method": "r²SCAN+rVV10", "program": "dft", "energy_above_hull_meV_per_atom": 0, "magnetic_order": "none"}, "notes_on_the_results": {"notes": ["Every transition is moved up by 0.42 eV, which makes the least direct gap 2.09 eV, as in HSE06. That is also its band gap.", "The transition across r²SCAN+rVV10's least direct gap, at Γ, is allowed: its Kane energy 2|p|²/m is 2.41 eV, as a mean over polarisations (0.00 across c and 7.2 along c). Another strong transition lies only 0.15 eV higher, and isn't counted.", "Some polarisation reaches 1 per μm at 2.11 eV, and at 2.25 eV all of them do, a spread of 0.15 eV. By axis, it is first reached at 2.25 eV across c and 2.11 eV along c.", "Up to 9 eV, the mean ε₂, smoothed by 0.1 eV, has peaks of 6.0 at 4.3 eV and 7.1 at 5.9 eV.", "Light of 589 nm lies above the direct gap, so the index there is the real part of a complex one, which we haven't tested and which can change fast with the wavelength. The mean index rises by 0.1396 from 656 to 486 nm, for an Abbe number of 10.6, which doesn't count, since the crystal absorbs at or near those wavelengths.", "Sunlight (AM1.5G) offers 12.7 mA/cm² above the band gap of 2.09 eV, of which a film 500 nm thick on a mirror, with no reflection at its front, absorbs 11.1. With only the radiative loss of a perfect absorber with that gap, a film's efficiency would be 18.2%.", "Spin–orbit coupling, which is left out, narrows the least direct gap by 0.13 eV, and may move the onsets by as much."]}, "run_times": {"this_property": ["HSE06 single point with band energies (5 atoms, 75 k-points, bands at 2 k-points): 10 s on 16 vCPUs (AMD EPYC).", "r²SCAN+rVV10 single point with independent-particle optics, 2 runs (5 atoms, 100 k-points): 42 s (1 k-point for the optics, 11 empty bands) and 3.0 min (28 empty bands, k·p interpolation between the k-points) on 4 vCPUs (Intel Xeon).", "Together these used 17 vCPU-minutes."]}}